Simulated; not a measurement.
{"fragment": "Ni(CH3CH(CH2)NCHCHNCH(CH3)CH3)(iPr-dad)", "formula": "NiC16H31N4", "abbreviations": {"iPr-dad": "1,4-diisopropyl-1,4-diazabutadiene, C8H16N2"}, "face": "δ-Ni₂Si(100)", "about": "Part of a network of reactions for the thermal atomic layer deposition of Ni2Si on itself. The slab was cut from the crystal at rev-vdW-DF2's lattice (a = 5.016, b = 3.715, c = 7.040 Å), and is 6.9 Å thick, with its lowest 44% of atoms held and Ni outermost. In rev-vdW-DF2 it had the lowest surface energy, by only 1 to 3%, of 57 endings of 9 low-index faces that aren't polar, each in its smallest cell, at chemical potentials midway between those of the film's equilibria with its two neighbouring solids. In rev-vdW-DF2's tests of this slab with Cl, CO and an adatom, a finer k-mesh than the energies' moved an energy of adsorption by up to 0.007 eV (0.5%), a wider cell (where the site was the same) by 0.009 eV (0.7%), and more held layers by 0.07 eV (5.0%), where the percentages are of those energies' mean size. The film is taken to be this form of the crystal, though it may grow in another, or be amorphous.", "method": "Plane-wave PAW DFT. rev-vdW-DF2 made the structures and vibrations, from starts that learned potentials proposed, and r²SCAN+rVV10, optB88-vdW and RPBE are single points on those structures. optB88-vdW is close kin to rev-vdW-DF2, so their agreement shows little, and RPBE has no dispersion, so it binds large fragments too weakly. A star marks what is adsorbed. Each fragment is alone in its cell on a clean face, where a film that grows is crowded and rough. Energies are electronic, with no zero-point energy unless they say so. The slab is Ni72Si36, with its lowest 48 atoms held, in a cell of 1.57 nm² by 25 Å, with a dipole correction. Its k-mesh is 2×2 shifted for structures and 2×2 shifted for energies, which are extrapolated from a Gaussian smearing of 0.2 eV. Each energy had a search for lower electronic states. rev-vdW-DF2's also tested for a magnet, and the other methods have spin only where it found one. Free molecules and solids were relaxed in rev-vdW-DF2 too, in cells and meshes of their own, and each method has one cutoff for them and the slab. Atoms count as bonded within 1.22 times the sum of their covalent radii plus 0.1 Å, and hollows of different stacking aren't told apart. Wavenumbers are with the slab held still, so by the reduced mass the stretch of a bond to one of its atoms is too low, by up to about half where that atom is much the lighter.", "search": "The learned potential PET-MAD relaxed 112 starts, which were made by docking it at random sites. It then tried 96 changes to the lowest. Another learned potential relaxed 144 more starts. DFT relaxed 4 of the proposed structures.", "known_errors": ["Against 9 binding energies of H, O and small molecules on Ru, Rh and Ir, derived from measurements, the mean absolute error was 0.33 eV (29% of the mean size) in rev-vdW-DF2, 0.49 (43%) in r²SCAN+rVV10, 0.33 (29%) in optB88-vdW and 0.29 (25%) in RPBE. In rev-vdW-DF2, all of them were too strong. RPBE's error is mostly that of NH₃ and two alkanes, which it binds too weakly or not at all. In rev-vdW-DF2, 7 differences between them of over 0.2 eV (0.61 on average) were 25% off, and 100% had the right sign. So rev-vdW-DF2 missed our pass mark (0.2 eV and 25%, with differences under 50% off and 85% right in sign). Trends between faces are barely tested. No measured case had a halogen, a precursor or a large ligand, or was on Mo or a compound.", "In all 26 whole reactions that were checked against tabulated enthalpies (of metal halides, carbonyls and RuO₄), all four methods put the way from the gaseous precursor to the film too far uphill, by a mean 1.6 to 1.9 eV a molecule (47% to 57% of the mean size). Their spread doesn't show this error, and how it's shared among the steps is unknown.", "A random 75 early fragments were searched again, about three times as hard and from another seed. In rev-vdW-DF2 that found a state over 0.1 eV lower (3% of a mean formation energy) in 6 of them, by at most 0.8 eV. The larger ones among them had had about 50 to 65 starts on PET-MAD, where later ones have 112."], "first_starts_that_became_something_else_on_PET-MAD": {"Ni(cyclo[CH(CH3)CH2N(CHCHNCH(CH3)2)])(iPr-dad)*": 5, "Ni(CH3CH(CH3)NCHCNCH(CH2)CH3)(iPr-dad)* + H*": 4, "Ni(CH3CH(CH3)NCHCHN)(iPr-dad)* + CH3CHCH2*": 3, "Ni(CH3CH(CH3)NCHCHN(CH(CH3)2)CH2CH(CH3)NCHCHNCH(CH3)CH3)*": 3, "others": 9}, "formation_energy_eV": {"reaction": "Ni(solid) + 16 CH4(g) + 4 NH3(g) → Ni(CH3CH(CH2)NCHCHNCH(CH3)CH3)(iPr-dad)* + 22.5 H2(g)", "rev-vdW-DF2": 12.91, "r²SCAN+rVV10": 14.57, "optB88-vdW": 12.51, "RPBE": 19.95, "range": "7.44 eV, 50% of their mean size (2.06 eV without RPBE)", "signs": "agree"}, "in_rev-vdW-DF2": {"bonded": "Ni to 2 Ni and 1 Si; C to 1 Ni; N to 1 Ni (×3); C to 1 Si", "bonds_to_the_slab_Å": {"Ni1–Si(s)": [2.32], "Ni1–Ni(s)": [2.42, 2.47], "C2–Ni(s)": [1.98], "N11–Ni(s)": [1.9], "C14–Si(s)": [2.01], "N16–Ni(s)": [1.96], "N42–Ni(s)": [1.92]}, "own_bonds_Å": {"C2–C5": 1.53, "C5–C7": 1.53, "C5–N11": 1.49, "N11–C12": 1.29, "C12–C14": 1.48, "Ni1–N16": 1.94, "C14–N16": 1.46, "N16–C17": 1.49, "C17–C19": 1.53, "C17–C23": 1.52, "C27–C31": 1.53, "C31–C33": 1.53, "Ni1–N37": 1.86, "C31–N37": 1.5, "N37–C38": 1.32, "C38–C40": 1.42, "C40–N42": 1.31, "N42–C43": 1.5, "C43–C45": 1.53, "C43–C49": 1.53}, "bader_charge_e": -1.04, "bader_charges_e": {"Ni1": 0.39, "C2": -0.17, "C5": 0.32, "C7": 0.02, "N11": -1.11, "C12": 0.61, "C14": -0.17, "N16": -0.97, "C17": 0.34, "C19": 0.02, "C23": -0.0, "C27": 0.01, "C31": 0.3, "C33": 0.02, "N37": -1.05, "C38": 0.53, "C40": 0.55, "N42": -1.05, "C43": 0.31, "C45": 0.02, "C49": 0.02}, "work_function_eV": {"clean": 4.96, "with_it": 3.59}, "d_band_centre_of_the_bonded_atoms_when_clean_eV": -1.46, "largest_move_of_a_slab_atom_Å": 0.37, "poses_and_their_eV_above_it_on_the_structures_mesh": [["Ni to 1 Ni and 2 Si; C to 1 Ni (×2); N to 1 Ni (×2); N to 1 Si; H to 1 Ni", -0.01], ["Ni to 2 Ni and 1 Si; C to 1 Ni; N to 1 Ni (×3); C to 1 Si", 0.0], ["Ni to 3 Ni and 1 Si; C to 2 Ni; N to 1 Ni (×4); C to 1 Si", 0.17], ["Ni to 3 Ni and 2 Si; C to 1 Ni (×3); N to 1 Ni (×3)", 0.36]], "structure_Å": "Ni1 0.00 0.00 1.06; C2 1.68 4.61 2.00; H3 0.86 4.11 2.52; H4 1.68 5.67 2.32; C5 3.02 4.00 2.39; H6 3.83 4.65 2.01; C7 3.21 3.88 3.91; H8 2.44 3.26 4.38; H9 4.20 3.45 4.15; H10 3.15 4.88 4.36; N11 3.25 2.70 1.70; C12 2.67 1.62 2.12; H13 2.01 1.64 3.00; C14 2.83 0.35 1.38; H15 3.84 -0.10 1.57; N16 1.77 -0.64 1.52; C17 2.02 -1.66 2.58; H18 2.99 -2.15 2.33; C19 2.15 -1.01 3.96; H20 2.40 -1.78 4.71; H21 2.95 -0.25 3.99; H22 1.20 -0.54 4.26; C23 0.92 -2.71 2.62; H24 -0.08 -2.24 2.64; H25 1.03 -3.35 3.51; H26 1.00 -3.43 1.76; C27 -2.03 2.97 2.54; H28 -1.74 4.03 2.65; H29 -2.85 2.76 3.24; H30 -2.41 2.82 1.52; C31 -0.83 2.07 2.81; H32 -0.01 2.39 2.15; C33 -0.36 2.18 4.26; H34 0.46 1.49 4.49; H35 -0.01 3.21 4.44; H36 -1.18 1.99 4.98; N37 -1.12 0.66 2.39; C38 -2.03 0.07 3.16; H39 -2.35 0.61 4.05; C40 -2.65 -1.20 3.05; H41 -3.06 -1.54 4.01; N42 -2.84 -1.97 2.00; C43 -3.46 -3.29 2.34; H44 -3.45 -3.87 1.41; C45 -2.64 -4.09 3.35; H46 -1.61 -4.21 2.99; H47 -2.62 -3.63 4.35; H48 -3.08 -5.09 3.45; C49 -4.92 -3.11 2.76; H50 -5.47 -2.52 2.00; H51 -5.01 -2.59 3.73; H52 -5.41 -4.09 2.85; Si(s) -0.61 -1.29 -0.77; Ni(s) -1.48 0.85 -0.66; Ni(s) 1.63 -1.22 -0.34; Ni(s) 1.10 4.63 0.10; Ni(s) 4.12 2.74 0.01; Si(s) 2.97 0.75 -0.59; Ni(s) -2.78 -1.43 0.15"}, "run_times": ["a search for a fragment's poses with the learned potential PET-MAD (160 atoms): 1,800 s on 16 vCPUs (AMD EPYC).", "relaxations with a learned potential, and not DFT (160 atoms): 43 s on one shared H100.", "rev-vdW-DF2 relaxation of a slab, 5 runs (108 to 160 atoms): 70 to 1,049 s each on 16 vCPUs (AMD EPYC, Intel Xeon).", "rev-vdW-DF2 single point on a slab, with a search for lower electronic states, 4 runs (108 to 160 atoms): 65 to 739 s each on 16 vCPUs (AMD EPYC, Intel Xeon).", "r²SCAN+rVV10 single point on a slab, with a search for lower electronic states, 2 runs (108 to 160 atoms): 263 to 272 s each on 16 vCPUs (AMD EPYC).", "optB88-vdW single point on a slab, with a search for lower electronic states, 2 runs (108 to 160 atoms): 58 to 76 s each on 16 vCPUs (AMD EPYC).", "RPBE single point on a slab, with a search for lower electronic states, 2 runs (108 to 160 atoms): 70 to 199 s each on 16 vCPUs (AMD EPYC, Intel Xeon).", "rev-vdW-DF2 force constants of an adsorbate by finite differences in the DFT code, 9 runs (160 atoms): 903 to 5,864 s each on 16 vCPUs (AMD EPYC, Intel Xeon)."]}